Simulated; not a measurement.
{"formula": "AgBi2InSe5", "space_group": "Cmc2_1", "property": "refractive index and optical absorption", "method": {"name": "r²SCAN+rVV10 by independent particles, moved to HSE06's gap, without excitons, local fields, phonons or spin–orbit coupling", "program": "dft", "known_error": "In our tests on 54 crystals with direct gaps over 1.2 eV, it missed the refractive index measured below the gap by 3% on average, while Abbe numbers were about a quarter too high, and absorption near the edge was often only half the measured."}, "notes": ["If p, d or f levels of Bi form a band edge, spin–orbit coupling mixes them, which can brighten a weak or forbidden transition, though not one that parity forbids, and can shrink the spread between polarisations.", "The onsets share the error of HSE06's gap. In our tests on 56 compounds of Tl, Pb or Bi, HSE06 without spin–orbit coupling missed the measured gap by 0.5 eV on average, and was usually too wide.", "The remaining notes are on the crystal's structure and ground state.", "The ground state's band edges weren't searched for again with spin–orbit coupling, so its gap with that may be too wide. The ground state's two gaps alone don't show whether spin–orbit coupling has inverted the bands.", "r²SCAN+rVV10 puts Cu's and Ag's filled d levels too high, so such a compound's gap is typically 0.6 to 1.1 eV too narrow, and can close.", "With spin–orbit coupling a gap in r²SCAN+rVV10 is usually too narrow, unless the bands are inverted, so it needn't be nearer the real one than the gap without."], "caution": "Some of these results are doubtful; see the notes after them.", "values": {"refractive_index_at_long_wavelengths": 3.36, "electronic_permittivity": 11.3, "refractive_index_at_589_nm": 4.25, "refractive_index_at_589_nm_by_polarisation": {"along a": 4.23, "along b": 4.44, "along c": 4.08}, "birefringence_at_long_wavelengths": 0.218, "birefringence_at_589_nm": 0.365, "abbe_number": null, "onset_of_direct_absorption_at_1_per_μm_eV": 1.85, "onset_above_band_gap_eV": 0.46, "onset_of_direct_absorption_at_10_per_μm_eV": 2.31, "direct_absorption_at_589_nm_per_μm": 3.5, "efficiency_of_an_ideal_solar_cell_0.5_μm_thick_by_direct_absorption_percent": 21.3}, "structure": {"cell": {"a": 4.071, "b": 18.286, "c": 13.137}, "sites": [["Ag", "4a", 0, 0.015, 0], ["Bi", "4a", 0, 0.3462, 0.2749], ["Bi", "4a", 0, 0.4066, 0.7305], ["In", "4a", 0, 0.2965, 0.9818], ["Se", "4a", 0, 0.0082, 0.6953], ["Se", "4a", 0, 0.1469, 0.9242], ["Se", "4a", 0, 0.2026, 0.3248], ["Se", "4a", 0, 0.2227, 0.6145], ["Se", "4a", 0, 0.4387, 0.9327]], "relaxed_in": "r²SCAN+rVV10", "starting_structure": "a calculated one from the Alexandria database"}, "ground_state": {"method": "r²SCAN+rVV10", "program": "dft", "energy_above_hull_meV_per_atom": 56, "magnetic_order": "none"}, "notes_on_the_results": {"notes": ["Every transition is moved up by 0.46 eV, which makes the least direct gap 1.39 eV, as in HSE06. That is also its band gap.", "The transition across r²SCAN+rVV10's least direct gap, at Γ, is weak: its Kane energy 2|p|²/m is 0.24 eV, as a mean over polarisations (0.71 along a, 0.00 along b and 0.00 along c). The first transition at that point whose mean Kane energy is 1 eV or more lies 1.15 eV higher.", "Direct absorption that is under 1 per μm, but can still matter in a thick piece, begins at the least direct gap of 1.39 eV.", "Some polarisation reaches 1 per μm at 1.59 eV, and at 2.00 eV all of them do, a spread of 0.40 eV. By axis, it is first reached at 1.59 eV along a, 2.00 eV along b and 1.95 eV along c. In between, the strongest absorption falls back to 0.74 per μm, at 1.75 eV.", "Up to 8 eV, the mean ε₂, smoothed by 0.1 eV, has a peak of 20 at 3.4 eV.", "Light of 589 nm lies above the direct gap, so the index there is the real part of a complex one, which we haven't tested and which can change fast with the wavelength. The mean index rises by 0.8598 from 656 to 486 nm, for an Abbe number of 3.8, which doesn't count, since the crystal absorbs at or near those wavelengths.", "Sunlight (AM1.5G) offers 33.1 mA/cm² above the band gap of 1.39 eV, of which a film 500 nm thick on a mirror, with no reflection at its front, absorbs 21.3. With only the radiative loss of a perfect absorber with that gap, a film's efficiency would be 21.3%.", "Spin–orbit coupling, which is left out, narrows the least direct gap by 0.34 eV, and may move the onsets by as much. The absorption at 589 nm could then be much stronger. A solar cell's efficiency could be far from this one."]}, "run_times": {"this_property": ["HSE06 single point with band energies (18 atoms, 40 k-points, bands at 4 k-points): 1.9 min on 32 vCPUs (Intel Xeon).", "HSE06 single point (18 atoms, 40 k-points): 1.7 min on 32 vCPUs (Intel Xeon).", "r²SCAN+rVV10 single point with independent-particle optics (18 atoms, 80 k-points, 230 bands, k·p interpolation between the k-points): 38 s on 16 vCPUs (AMD EPYC).", "r²SCAN+rVV10 single point with independent-particle optics (18 atoms, 80 k-points, 1 k-point for the optics, 28 empty bands): 24 s on 16 vCPUs (AMD EPYC).", "Together these used 2.2 vCPU-hours."]}}